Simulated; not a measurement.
{"formula": "Pr(SO4)(OH)", "space_group": "P2_1/c", "property": "Bader charges", "method": {"name": "r²SCAN, with Bader's analysis of the density", "program": "our DFT code", "known_error": "In our tests on ten compounds of lanthanides with 4f in the core, our DFT code's charge on the lanthanide was 0.03 to 0.08 e higher than VASP's, and no other element's differed by more."}, "notes": ["Sites are numbered by element in the order of the structure's list, and are given only where an element's atoms differ by 0.05 e or more.", "A Bader charge is not an oxidation state: in a salt it's usually smaller, and in an alloy it also counts how the atoms share the space.", "Our own script averages the atoms' charges, and gives any maximum of the density on a bond between two like atoms of a non-metal or metalloid to those atoms.", "The remaining notes are on the crystal's structure and ground state.", "Pr is calculated as trivalent, with its 4f electrons held in the core, so their moment and levels are left out. Its PAW file is pslibrary's, regenerated with an added f projector that was set by agreement with VASP.", "Pr's filled 4f level can really lie above the anions' bands, and narrow the gap greatly.", "The gap in r²SCAN is usually too narrow, unless a real 4f level lies inside it."], "structure": {"cell": {"a": 4.52, "b": 12.578, "c": 7.091, "beta": 111.38}, "sites": [["Pr", "4e", 0.1636, 0.0653, 0.3017], ["H", "4e", 0.2096, 0.6542, 0.972], ["S", "4e", 0.4031, 0.1448, 0.8857], ["O", "4e", 0.198, 0.0688, 0.9482], ["O", "4e", 0.2254, 0.2438, 0.816], ["O", "4e", 0.2368, 0.586, 0.0402], ["O", "4e", 0.3055, 0.6653, 0.441], ["O", "4e", 0.4696, 0.0953, 0.7162]], "relaxed_in": "r²SCAN", "starting_structure": "a measured one from the Crystallography Open Database"}, "values": {"mean_charges_e": {"Pr": 2.37, "H": 0.59, "S": 4.11, "O": -1.42}, "charges_of_unlike_sites_e": {"O1": -1.44, "O2": -1.44, "O3": -1.31, "O4": -1.43, "O5": -1.45}, "mean_basin_volumes_Å3": {"Pr": 16.6, "H": 2.4, "S": 3.4, "O": 14.3}}, "ground_state": {"method": "r²SCAN", "program": "our DFT code", "energy_above_hull_meV_per_atom": 0, "magnetic_order_without_4f_moments": "none"}, "run_times": {"this_property": ["Our DFT code, r²SCAN single point with Bader charges (32 atoms, 96 k-points): 30 s on 16 vCPUs (AMD EPYC)."]}}